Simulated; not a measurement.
{"formula": "SrEuAg2Te2F2", "space_group": "P4mm", "property": "electric field gradients and quadrupole couplings", "method": {"name": "r²SCAN", "program": "dft", "known_error": "In our tests on 74 crystals, none a known magnet or with a U, 83 quadrupole couplings lay typically 10% from the measured ones, but small ones can be far off, and in four salts with nearly degenerate d orbitals Fe's Mössbauer splittings were mostly 1.6 to 3 times too large."}, "notes": ["The gradients are for atoms at rest. Vzz is the tensor's principal value of largest size. A coupling is the size of eQVzz/h, for the isotope's tabulated quadrupole moment Q (Stone, IAEA, INDC(NDS)-0833, 2021). A site's number counts its element's sites in the structure's order.", "Spin–orbit coupling is left out, which can move the gradients at and beside Eu and Te. In our tests it moved some heavy elements' by next to nothing, and Bi's in Bi₂Se₃ by over half.", "We haven't compared a gradient at Eu with measurement, so the known error doesn't cover it.", "The gradients are those of the magnetic state, whose order, uneven filling of the orbitals or slight distortion can give a site a gradient or an asymmetry that the structure's symmetry forbids. Where it makes a site's atoms differ, the largest is given. An NQR line leaves out the hyperfine field of that order, which would split it.", "The remaining notes are on the crystal's structure and ground state.", "r²SCAN can make the volume of a compound of divalent Eu 5% too small.", "r²SCAN puts europium's filled 4f states too high, so the real gap may be much wider than r²SCAN's.", "The ground state's two gaps alone don't show whether spin–orbit coupling has inverted the bands.", "With spin–orbit coupling a gap in r²SCAN is usually too narrow, unless the bands are inverted, so it needn't be nearer the real one than the gap without.", "r²SCAN can choose the wrong magnetic order, or give one to a crystal that really has none."], "caution": "Some of these results are doubtful; see the notes after them.", "structure": {"cell": {"a": 4.312, "c": 9.686}, "sites": [["Ag", "2c", 0.5, 0, 0], ["Sr", "1a", 0, 0, 0.3684], ["Eu", "1b", 0.5, 0.5, 0.6412], ["Te", "1a", 0, 0, 0.7998], ["Te", "1b", 0.5, 0.5, 0.2002], ["F", "2c", 0.5, 0, 0.503]], "relaxed_in": "r²SCAN", "starting_structure": "a calculated one from the Open Quantum Materials Database"}, "values": {"sites": {"Ag": {"Vzz_1e21_V_per_m2": -1.89, "asymmetry": 0.14}, "Sr": {"Vzz_1e21_V_per_m2": 3.62, "asymmetry": 0.0, "isotope": "87Sr", "quadrupole_coupling_size_MHz": 26.7, "highest_NQR_line_MHz": 4.45}, "Eu": {"Vzz_1e21_V_per_m2": 8.22, "asymmetry": 0.0, "Vzz_axis": "along c", "isotope": "151Eu", "quadrupole_coupling_size_MHz": 179, "highest_NQR_line_MHz": 53.8}, "Te1": {"Vzz_1e21_V_per_m2": 13.6, "asymmetry": 0.0}, "Te2": {"Vzz_1e21_V_per_m2": 14.8, "asymmetry": 0.0}, "F": {"Vzz_1e21_V_per_m2": 0.73, "asymmetry": 0.82}}}, "ground_state": {"method": "r²SCAN", "program": "dft", "energy_above_hull_meV_per_atom": 7, "magnetic_order": "ferromagnetic", "kind_of_order_is_decided_in_this_method": false}, "notes_on_the_results": {"notes": ["Where the asymmetry is near 1, Vzz's sign and axis say little.", "The remaining notes are on the crystal's structure and ground state.", "The magnetic order is undecided, since the lowest states are too close to rank with confidence.", "The gap depends on the order: in r²SCAN and on the same k-points, another state, with opposed spins and no net moment, has a gap that is 0.10 eV wider."]}, "run_times": {"this_property": ["r²SCAN single point with electric field gradients (8 atoms, 216 k-points, spin-polarised): 28 s on 4 vCPUs (AMD EPYC)."]}}